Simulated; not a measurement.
{"formula": "TlPdNpTe3", "space_group": "P2_1/m", "property": "relaxed structure and formation energy", "method": {"name": "r²SCAN+rVV10", "program": "dft", "known_error": "On compounds of Pa to Cm in our tests, with or without rVV10, it missed over 50 measured formation enthalpies by 0.07 to 0.08 eV per atom and 147 volumes by 2.2% on average."}, "notes": ["A learned potential took the relaxation's first steps, and DFT finished it. No distortion of lower symmetry was looked for, except any that an order of spins or orbitals brings, so the crystal may be unstable against one.", "The values with spin–orbit coupling rest on a further run, with no atom moved and the spins started along c. All the others leave it out. With Pa to Cm we haven't tested the coupling's effect on the formation energy against measurement, and it can differ much between functionals and between programs.", "The hull is built from a list of measured and predicted phases of these elements, in the same method. Most of those were relaxed by a learned potential and then loosely by DFT, which in a few left the potential's cell as it was.", "In our tests the cohesive energies of 22 transition metals missed by 0.4 eV per atom on average, and a compound carries its elements' errors in proportion.", "In our tests the cohesive energies of Th to Cm missed by up to 1 eV per atom.", "Without spin–orbit coupling, which lowers free atoms of Tl, Pb, Bi and Po, the cohesive energy is too high.", "The states at the Fermi level are averaged over about 0.1 eV.", "A label such as Te1 counts that element's sites, in the structure's order.", "Our list of phases has no other structure of this formula, so none was compared.", "A partly filled 5f shell has several states in r²SCAN, and a calculation can end in one that is up to 0.1 eV per atom above the lowest, with another gap and another ranking of the magnetic orders. In our tests, r²SCAN's volumes for metals with moments on uranium, plutonium or americium ran from 6% too small to 15% too large.", "The moments on neptunium are the spins alone, without the orbital moment, which opposes the spin and is usually as large or larger. The real moments on neptunium, and their order, may be quite different, and in many such metals they vanish.", "Neptunium has no stable isotope, so this crystal is radioactive.", "DFT can miss strong correlation in the 5f bands of neptunium, so the real states at the Fermi level may be quite different.", "r²SCAN+rVV10 can give a metal moments that are too large, or that the real one lacks, and can choose the wrong order."], "values": {"formation_energy_eV_per_atom": -0.712, "energy_above_hull_meV_per_atom": 96, "cohesive_energy_eV_per_atom": 3.92, "band_gap_eV": 0.0, "states_at_fermi_level_per_eV_per_atom": 0.4, "unenhanced_sommerfeld_coefficient_mJ_per_K2_per_mol_of_atoms": 0.95, "density_g_per_cm3": 8.03, "volume_Å3_per_atom": 32.08, "magnetic_order": "antiferromagnetic", "kind_of_order_is_decided_in_this_method": true, "net_moment_μB_per_formula_unit": 0.0, "formation_energy_with_spin_orbit_eV_per_atom": -0.665, "band_gap_with_spin_orbit_eV": 0.0, "states_at_fermi_level_with_spin_orbit_per_eV_per_atom": 0.47, "dimensions_of_bonding": 3, "is_polar": false, "nearest_neighbours_Å": {"Pd–Te": 2.65, "Np–Te": 3.06, "Tl–Te": 3.38}, "neighbours": {"Tl": "7 Te at 3.38 to 3.53 Å", "Pd": "4 Te (2 at 2.65, 1 at 2.66 and 1 at 2.76 Å), 2 Pd at 2.95 Å and 2 Np at 3.47 Å [PdTe₄ tetrahedron, angles 93 to 114°]", "Np": "6 Te at 3.06 to 3.11 Å and 2 Pd at 3.47 Å [NpTe₆ octahedron, angles 86 to 95°]", "Te1": "1 Pd at 2.76 Å, 2 Np at 3.06 Å and 3 Tl (1 at 3.38 and 2 at 3.44 Å)", "Te2": "3 Np (1 at 3.09 and 2 at 3.11 Å) and 2 Tl at 3.45 Å", "Te3": "3 Pd (2 at 2.65 and 1 at 2.66 Å), 1 Np at 3.08 Å and 2 Tl at 3.53 Å"}, "lowest_mixture_of_other_formulas": [{"formula": "TlNpTe2", "space_group": "R-3m", "share_of_atoms": 0.533, "formation_energy_eV_per_atom": -1.017, "structure_is_from": "OQMD"}, {"formula": "TlPd2Te3", "space_group": "P-3m1", "share_of_atoms": 0.2, "formation_energy_eV_per_atom": -0.404, "structure_is_by_analogy": true}, {"formula": "Pd3Te2", "space_group": "R32", "share_of_atoms": 0.167, "formation_energy_eV_per_atom": -0.389, "structure_is_from": "OQMD"}, {"formula": "NpTe2", "space_group": "Immm", "share_of_atoms": 0.1, "formation_energy_eV_per_atom": -1.203, "structure_is_by_analogy": true}], "energy_above_that_mixture_meV_per_atom": 96}, "structure": {"cell": {"a": 9.522, "b": 4.33, "c": 9.925, "beta": 109.83}, "sites": [["Tl", "2e", 0.1985, 0.25, 0.2301], ["Pd", "2e", 0.0904, 0.25, 0.5889], ["Np", "2e", 0.6838, 0.25, 0.1564], ["Te", "2e", 0.0996, 0.25, 0.8696], ["Te", "2e", 0.544, 0.25, 0.8259], ["Te", "2e", 0.7933, 0.25, 0.486]], "relaxed_in": "r²SCAN+rVV10", "before_relaxation": {"source": "a calculated one from the Alexandria database", "space_group": "P2_1/m", "cell": {"a": 9.56, "b": 4.337, "c": 10.064, "beta": 109.55}, "sites": [["Tl", "2e", 0.1973, 0.25, 0.2326], ["Pd", "2e", 0.0881, 0.25, 0.5899], ["Np", "2e", 0.6848, 0.25, 0.16], ["Te", "2e", 0.1064, 0.25, 0.8704], ["Te", "2e", 0.5431, 0.25, 0.8353], ["Te", "2e", 0.7868, 0.25, 0.4772]]}}, "notes_on_the_results": {"notes": ["Through its 7 Te, Tl shares faces with 2 Tl, edges with 2 Tl, 3 Pd and 4 Np, and corners with 3 Pd and 6 Np. Through its 4 Te, Pd shares edges with 3 Tl, 2 Pd and 2 Np, and corners with 3 Tl, 2 Pd (Pd–Te–Pd 110°) and 1 Np. Through its 6 Te, Np shares edges with 4 Tl, 2 Pd and 4 Np, and corners with 6 Tl and 1 Pd.", "The formation energy is relative to hcp Tl, fcc Pd (ferromagnetic in r²SCAN+rVV10, unlike the real metal; the moments lower that metal by about 10 meV per Pd atom), α-Np and trigonal Te."]}, "run_times": {"relaxation_and_ground_state": ["The learned potential PET-OMat, first guess at the structure, which DFT may not use (12 atoms): 12 s on 4 vCPUs (Intel Xeon).", "r²SCAN+rVV10 single point (12 atoms, 24 k-points, spin-polarised): 2.9 min on 4 vCPUs (Intel Xeon).", "r²SCAN+rVV10 single point, 11 runs (spin-polarised, light settings): from 23 s (12 atoms, 96 k-points) to 3.9 min (24 atoms, 50 k-points) on 16 vCPUs, summing to 22 min.", "r²SCAN+rVV10 single point (24 atoms, 112 k-points, spin-polarised): 33 min on 32 vCPUs (Intel Xeon).", "r²SCAN+rVV10 relaxation, 4 runs (spin-polarised): from 7.7 min (12 atoms, 240 k-points, 4 steps) to 16 min (12 atoms, 120 k-points, 12 steps) on 16 vCPUs (Intel Xeon), summing to 45 min.", "r²SCAN+rVV10 relaxation, 2 runs (24 atoms, spin-polarised): 39 min (56 k-points, 6 steps) and 51 min (112 k-points, 4 steps) on 32 vCPUs (Intel Xeon).", "r²SCAN+rVV10 single point with band energies (24 atoms, 112 k-points, bands at 113 k-points, spin-polarised): 4.6 min on 16 vCPUs (AMD EPYC).", "r²SCAN+rVV10 single point with density of states (24 atoms, 30 k-points, 240-point k-mesh for the density of states, spin-polarised): 7.8 min on 16 vCPUs (AMD EPYC).", "r²SCAN+rVV10+SOC single point with density of states, with its SCF unconverged (24 atoms, 30 k-points, 240-point k-mesh for the density of states): 24 min on 16 vCPUs (AMD EPYC).", "r²SCAN+rVV10+SOC single point with density of states (24 atoms, 30 k-points, 240-point k-mesh for the density of states): 61 min on 32 vCPUs (Intel Xeon).", "Together these used 126 vCPU-hours."]}}